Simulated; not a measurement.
{"formula": "KTl3Zn2F8", "space_group": "P-3m1", "property": "spin–orbit splittings at the band edges", "method": {"name": "r²SCAN with spin–orbit coupling", "program": "dft", "known_error": "In our tests on 11 semiconductors with no atom heavier than tellurium, r²SCAN's split-off energies were typically 5% under the measured ones (in Carrier and Wei, arXiv:cond-mat/0403409), while its gaps are usually too narrow, and its spin splittings have had only one test against measurement (Sakano et al., arXiv:1205.3005)."}, "notes": ["The bands, and so the gap, were made self-consistent with spin–orbit coupling, with no atom moved.", "The crystal has an inversion, which with time reversal keeps every level twofold, so no band's spins are split.", "The remaining notes are on the crystal's structure and ground state.", "Without spin–orbit coupling, the gap in r²SCAN of a halide of Tl or Pb is typically about 10% too narrow.", "With spin–orbit coupling a gap in r²SCAN is usually too narrow, so it needn't be nearer the real one than the gap without."], "values": {"r²SCAN_gap_without_the_coupling_eV": 4.35, "r²SCAN_gap_with_the_coupling_eV": 4.19, "valence_top_at": "H", "conduction_bottom_at": "L", "valence_spin_splitting_meV": 0, "valence_spin_splitting_coefficient_α_eV_Å": 0, "conduction_spin_splitting_meV": 0, "conduction_spin_splitting_coefficient_α_eV_Å": 0}, "structure": {"cell": {"a": 6.085, "c": 8.2}, "sites": [["K", "1a", 0, 0, 0], ["Tl", "1b", 0, 0, 0.5], ["Tl", "2d", "1/3", "2/3", 0.1672], ["Zn", "2d", "1/3", "2/3", 0.686], ["F", "2d", "1/3", "2/3", 0.4559], ["F", "6i", 0.1679, 0.8321, 0.7757]], "relaxed_in": "r²SCAN", "starting_structure": "a calculated one from the Alexandria database"}, "ground_state": {"method": "r²SCAN", "program": "dft", "energy_above_hull_meV_per_atom": 94, "magnetic_order": "none"}, "notes_on_the_results": {"notes": ["Without the coupling, the valence edge at H has three levels within 160 meV. With it, the second pair of levels there lies 157 meV lower than the first, and the third 167 meV lower. The closest fit to one threefold level has a split-off energy of 15 meV. That doesn't count as a value, since unrelated levels can fit so small an energy by chance.", "Without the coupling, the conduction edge isn't a threefold level that lies clear of the other bands, so it gets no split-off energy."]}, "run_times": {"this_property": ["r²SCAN+SOC single point with band energies (14 atoms, 36 k-points, with a search for the band edges over many further k-points): 16 s on 16 vCPUs (Intel Xeon)."]}}